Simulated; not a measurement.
{"formula": "Ac2NBr3", "space_group": "Ibam", "property": "band gap", "method": {"name": "HSE06, without phonons or spin–orbit coupling, but for the values that name the coupling", "program": "dft"}, "notes": ["The change that spin–orbit coupling makes to the gap is from HSE06 made self-consistent with it."], "caution": "The crystal's structure or ground state is in some doubt; see the notes after the results.", "structure": {"cell": {"a": 7.407, "b": 14.702, "c": 6.514}, "sites": [["Ac", "8j", 0.1712, 0.0915, 0], ["N", "4a", 0, 0, 0.25], ["Br", "4b", 0.5, 0, 0.25], ["Br", "8j", 0.2017, 0.807, 0]], "relaxed_in": "r²SCAN+rVV10", "starting_structure": "a guess, made by putting other elements into another crystal's structure, and relaxing or resizing it with learned potentials"}, "values": {"band_gap_eV": 4.22, "gap_type": "direct", "valence_top_at": "Γ", "conduction_bottom_at": "Γ", "least_direct_gap_eV": 4.22, "band_gap_with_spin_orbit_eV": 4.16, "least_direct_gap_with_spin_orbit_eV": 4.16}, "ground_state": {"method": "r²SCAN+rVV10", "program": "dft", "energy_above_hull_meV_per_atom": 0, "band_gap_eV": 3.57, "band_gap_with_spin_orbit_eV": 3.52, "magnetic_order": "none"}, "notes_on_the_results": {"notes": ["The remaining notes are on the crystal's structure and ground state.", "Learned potentials relaxed some other structures of this formula and put them higher, and DFT didn't calculate them, so one may still be lower."], "on_the_method": {"known_error": "In our tests on ten ionic halides to which it gave 4 to 6 eV, HSE06 was 1.1 to 2.6 eV narrower than the measured band gap."}}, "run_times": {"this_property": ["HSE06 single point with band energies (12 atoms, 16 k-points, bands at 4 k-points): 16 s on 16 vCPUs (AMD EPYC).", "HSE06 single point (12 atoms, 16 k-points): 13 s on 16 vCPUs (AMD EPYC).", "HSE06+SOC single point (12 atoms, 16 k-points): 5.4 min on 32 vCPUs (AMD EPYC).", "Together these used 3.0 vCPU-hours."]}}